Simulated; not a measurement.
{"formula": "Nb2Cr4Al3C3", "space_group": "C2/c", "property": "altermagnetism and spin splitting", "method": {"name": "r²SCAN", "program": "dft", "known_error": "Its classing of a given order agreed with a second analysis for all 137 antiferromagnets in our tests, so it is as sure as the calculated order and structure."}, "notes": ["The remaining notes are on the crystal's structure and ground state.", "r²SCAN puts the magnetic metals Cr, Fe and Co too low in energy beside many of their compounds, so one that has been made can seem unstable, most of all where that element is among its competing phases.", "r²SCAN can give a metal moments that are too large, or that the real one lacks, and can choose the wrong order."], "values": {"is_altermagnet": false, "largest_spin_moment_within_a_sphere_μB": 1.17, "best_other_order_less_best_altermagnet_meV_per_magnetic_atom": -33}, "structure": {"cell": {"a": 8.861, "b": 5.122, "c": 13.051, "beta": 103.24}, "sites": [["Nb", "8f", 0.0448, 0.0825, 0.8882], ["Cr", "8f", 0.1085, 0.4125, 0.0774], ["Cr", "8f", 0.2264, 0.4177, 0.4225], ["Al", "4e", 0, 0.4372, 0.25], ["Al", "8f", 0.2391, 0.1548, 0.2499], ["C", "4c", 0.25, 0.25, 0], ["C", "8f", 0.0832, 0.2493, 0.5]], "relaxed_in": "r²SCAN", "starting_structure": "a calculated one from the Open Quantum Materials Database"}, "ground_state": {"method": "r²SCAN", "program": "dft", "energy_above_hull_meV_per_atom": 17, "magnetic_order": "antiferromagnetic"}, "notes_on_the_results": {"notes": ["In the calculated order, spins are opposed in all of the Cr1–Cr1 pairs at 2.61 Å and in all of the Cr2–Cr2 pairs at 2.61 Å. An element's sites are numbered as they come in the structure. The real crystal's pattern can be another.", "It isn't an altermagnet, since an inversion takes one spin's atoms to the other's, which makes the two spins' bands the same at every k-point. Of the orders that were searched, the best altermagnet lies 33 meV per Cr higher. That compares the best order of each sort on the structure and k-points of the search's rougher runs, and so leaves out what each gains by relaxing."]}}